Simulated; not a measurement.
{"formula": "Li2MnSiO4", "space_group": "Pnma", "property": "relaxed structure and formation energy", "method": {"name": "r²SCAN+U (U = 1.7 eV on Mn)", "program": "dft", "known_error": "On oxides and halides with a U in our tests, it missed measured formation enthalpies by 0.03 eV per atom and volumes by 1% on average. Its competing phases and elements may have used any of our builds. Put on one zero, their energies agreed within 0.13 meV per atom in nine of ten, but about one magnetic run in fifty ended in another state."}, "notes": ["A learned potential took the relaxation's first steps, and DFT finished it. No distortion of lower symmetry was looked for, except any that an order of spins or orbitals brings, so the crystal may be unstable against one.", "The hull is built from a list of measured and predicted phases of these elements, in the same method. Most of those were relaxed by a learned potential and then loosely by DFT, which in a few left the potential's cell as it was.", "The energies of the metals with a U, and of O₂, F₂ and Cl₂, each have a shift that is fitted to measured formation enthalpies.", "A label such as O1 counts that element's sites, in the structure's order.", "The formation energy is relative to bcc Li, Mn's fitted energy, diamond Si and O₂'s fitted energy.", "Its gap is called direct or indirect in the zone of the magnetic cell, which is twice as large as the crystal's primitive cell and folds its bands.", "In our tests on oxides of divalent Mn or Ni, the gap in r²SCAN with a U was mostly too narrow, by up to 1.8 eV.", "r²SCAN+U can choose the wrong magnetic order, or give one to a crystal that really has none."], "structure": {"cell": {"a": 10.697, "b": 6.31, "c": 5.009}, "sites": [["Li", "8d", 0.0874, 0.001, 0.1797], ["Mn", "4c", 0.1644, 0.25, 0.6795], ["Si", "4c", 0.3391, 0.25, 0.172], ["O", "4c", 0.1916, 0.25, 0.2674], ["O", "4c", 0.343, 0.25, 0.8453], ["O", "8d", 0.0912, 0.538, 0.7865]], "relaxed_in": "r²SCAN+U (U = 1.7 eV on Mn)", "before_relaxation": {"source": "a calculated one from the Materials Project", "space_group": "Pnma", "cell": {"a": 10.897, "b": 6.375, "c": 5.093}, "sites": [["Li", "8d", 0.0874, 0.0012, 0.1815], ["Mn", "4c", 0.1664, 0.25, 0.681], ["Si", "4c", 0.3386, 0.25, 0.1745], ["O", "4c", 0.1924, 0.25, 0.27], ["O", "4c", 0.3427, 0.25, 0.8498], ["O", "8d", 0.092, 0.5378, 0.7879]]}}, "values": {"formation_energy_eV_per_atom": -2.632, "energy_above_hull_meV_per_atom": 0, "band_gap_eV": 3.89, "gap_is_direct": false, "least_direct_gap_eV": 3.94, "density_g_per_cm3": 3.16, "volume_Å3_per_atom": 10.56, "magnetic_order": "antiferromagnetic", "kind_of_order_is_decided_in_this_method": true, "net_moment_μB_per_formula_unit": 0.0, "dimensions_of_bonding": 3, "is_polar": false, "nearest_neighbours_Å": {"Si–O": 1.64, "Li–O": 1.93, "Mn–O": 2.05}, "neighbours": {"Li": "4 O (1 at 1.93, 1 at 1.94 and 2 at 1.98 Å) [LiO₄ tetrahedron, angles 97 to 116°]", "Mn": "4 O (2 at 2.05 and 2 at 2.08 Å) [MnO₄ tetrahedron, angles 104 to 125°]", "Si": "4 O (3 at 1.64 and 1 at 1.65 Å) [SiO₄ tetrahedron]", "O1": "1 Si at 1.65 Å, 2 Li at 1.98 Å and 1 Mn at 2.08 Å", "O2": "1 Si at 1.64 Å, 2 Li at 1.94 Å and 1 Mn at 2.08 Å", "O3": "1 Si at 1.64 Å, 2 Li at 1.93 and 1.98 Å and 1 Mn at 2.05 Å"}, "shortest_distances_of_other_pairs_Å": {"Li–Li": 2.59, "Li–Si": 3.03, "Li–Mn": 3.07, "Mn–Si": 3.09}, "lowest_mixture_of_other_formulas": [{"formula": "Li4MnSi2O7", "space_group": "Cc", "share_of_atoms": 0.875, "formation_energy_eV_per_atom": -2.694, "structure_is_from": "the Materials Project"}, {"formula": "MnO", "space_group": "Fm-3m", "share_of_atoms": 0.125, "formation_energy_eV_per_atom": -1.97, "structure_is_from": "the Materials Project"}], "energy_above_that_mixture_meV_per_atom": -29}, "measured": ["Measured on Li2MnSiO4 (Pmn21): volume 10.52 Å³/atom (295 K, diffraction)."], "notes_on_the_results": {"notes": ["Through its 4 O, Li shares an edge with 1 Li, and corners with 2 Li (Li–O–Li 105 to 110°), 4 Mn and 4 Si. Through its 4 O, Mn shares corners with 8 Li and 4 Si. Through its 4 O, Si shares corners with 8 Li and 4 Mn.", "Another structure of this formula, a measured one (COD 2236685) in space group Pmn2_1, is level with the crystal, and has nearly the same volume.", "The relaxed crystal is itself among the listed phases, one from the Materials Project, and the Materials Project or the COD lists a sample in its space group.", "Occupations of the d shells' natural orbitals, out of 1 for each spin, with U = 1.7 eV on Mn: Mn, majority 1.00 × 2, 0.99 × 3 and minority 0.08, 0.07, 0.06, 0.04, 0.02."]}, "run_times": {"relaxation_and_ground_state": ["The learned potential PET-OMat, first guess at the structure, which DFT may not use (32 atoms): 8 s on 4 vCPUs (AMD EPYC).", "r²SCAN+U single point, 5 runs (32 atoms, spin-polarised): from 18 s (32 k-points, light settings) to 21 s (36 k-points, light settings) on 4 vCPUs (AMD EPYC), summing to 99 s.", "r²SCAN+U single point, 13 runs (spin-polarised): from 8 s (32 atoms, 36 k-points, light settings) to 28 s (64 atoms, 60 k-points) on 16 vCPUs (AMD EPYC), summing to 3.2 min.", "r²SCAN+U relaxation (32 atoms, 36 k-points, spin-polarised, 5 steps): 20 s on 16 vCPUs (AMD EPYC).", "r²SCAN+U single point with band energies, 2 runs (64 atoms, 60 k-points, spin-polarised): 33 s (bands at 10 k-points) and 76 s (bands at 59 k-points) on 16 vCPUs (AMD EPYC).", "Together these used 93 vCPU-minutes."]}}